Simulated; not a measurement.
{"formula": "BeZnSn2As4", "space_group": "I-4", "property": "point defect", "of": {"defect": "Zn on Be's site"}, "method": {"name": "HSE06 supercell at one k-point, with the atoms held where r²SCAN left them after a search in PBEsol, and corrected for its size", "program": "VASP 6.6.1, with our DFT code for the band gap and the permittivities, and pydefect 0.10.1 for the correction", "known_error": "This sort of defect wasn't checked systematically, but donors' levels deeper than 0.1 eV were 0.3 eV from measured ones on average, and anion vacancies' 0.5 eV."}, "notes": ["Charges from +2 to −2 were calculated, in a supercell of 48 atoms whose images lie 10.7 Å apart. There, at one mean-value k-point, away from Γ, VASP relaxed 13 defect structures with PBEsol, and then, with r²SCAN, the best at each charge that the defect held. A relaxation stops, often at its first step in the second functional, once it is predicted to gain under 4 meV more in the first or 8 meV in the second, and that gain is counted. One that runs out of steps may have up to 50 meV left. The size correction (after Kumagai and Oba) uses a static permittivity of 14.3 to 14.4 by axis.", "An electron that might trap itself beside it wasn't sought. Only the nearest neighbours are listed, so longer bonds may be left out.", "The remaining notes are on the crystal's structure and ground state.", "With spin–orbit coupling a gap in r²SCAN is usually too narrow, so it needn't be nearer the real one than the gap without."], "structure": {"cell": {"a": 5.73, "c": 11.554}, "sites": [["Be", "2a", 0, 0, 0], ["Zn", "2c", 0, 0.5, 0.25], ["Sn", "2b", 0, 0, 0.5], ["Sn", "2d", 0, 0.5, 0.75], ["As", "8g", 0.2119, 0.2362, 0.1197]], "relaxed_in": "r²SCAN", "starting_structure": "a calculated one from the Open Quantum Materials Database"}, "values": {"host_band_gap_eV": 1.15, "stable_charges": [0], "transition_levels": []}, "ground_state": {"method": "r²SCAN", "program": "our DFT code", "energy_above_hull_meV_per_atom": 5, "magnetic_order": "none"}, "notes_on_the_results": {"notes": ["VASP then ran HSE06 on two of the defect's structures and on the perfect cell, with the atoms held. Those are the states that were stable in r²SCAN or might become so, and the hybrid hasn't tested any other charge. The valence-band top is the perfect cell's highest level, moved by r²SCAN's step from its k-point to the true top, and the gap of 1.2 eV is HSE06's by our DFT code. These values leave out spin–orbit coupling, which narrows the ground state's gap by 0.11 eV.", "The defect is neutral at every Fermi level, with no level found in the gap. No positive state was found to be stable in the gap (though the crossing (+1/0) lies only 0.38 eV inside the valence band). No negative state was found to be stable in the gap.", "Counting from the valence-band top, the study from r²SCAN's energies, in the same gap, has no level in the gap.", "At a charge of 0, it has 4 As at 2.44 Å, where Be had 4 As at 2.28 Å.", "The remaining notes are on the crystal's structure and ground state.", "At its size, the gap in r²SCAN is typically 20 to 40% too narrow, by our tests, and can be under half the real one."]}, "run_times": {"this_property": ["Our DFT code, r²SCAN single point (8 atoms, 4×4×4 k-mesh): 10 s on 4 vCPUs (Intel Xeon Platinum 8488C).", "Our DFT code, HSE06 single point with band energies (8 atoms, 75 k-points, bands at 2 k-points): 56 s on 16 vCPUs (AMD EPYC).", "Our DFT code, r²SCAN single point with band energies (8 atoms, 5×5×5 k-mesh, bands at 4 k-points): 11 s on 4 vCPUs (Intel Xeon Platinum 8488C).", "Our DFT code, r²SCAN DFPT Γ-point phonons, permittivity and Born charges with their ground state (8 atoms, 200 k-points, further k-points of its own for the field's response): 5.3 min on 4 vCPUs (Intel Xeon 6975P-C).", "pydefect, finite-size charge corrections, 13 runs: 2 to 3 s each on 4 vCPUs, summing to 31 s.", "Its runs, timed or not, include those on the perfect crystal, and the semilocal search for the defect's structures."]}}